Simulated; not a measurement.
{"formula": "Sr6CaHf(BO3)6", "space_group": "R-3", "property": "relaxed structure and formation energy", "method": {"name": "r²SCAN", "program": "dft", "known_error": "On oxides and halides in our tests, it missed measured formation enthalpies by 0.07 eV per atom and volumes by 1% on average. Its competing phases and elements may have used any of our builds. Put on one zero, their energies agreed within 0.13 meV per atom in nine of ten, but about one magnetic run in fifty ended in another state."}, "notes": ["A learned potential took the relaxation's first steps, and DFT finished it. No distortion of lower symmetry was looked for, except any that an order of spins or orbitals brings, so the crystal may be unstable against one.", "The values with spin–orbit coupling rest on a further run, with no atom moved. All the others leave it out.", "The hull is built from a list of measured and predicted phases of these elements, in the same method. Most of those were relaxed by a learned potential and then loosely by DFT, which in a few left the potential's cell as it was.", "In our tests the cohesive energies of 22 transition metals missed by 0.4 eV per atom on average, and a compound carries its elements' errors in proportion.", "A label such as O1 counts that element's sites, in the structure's order.", "Our list of phases has no other structure of this formula, so none was compared.", "The gap in r²SCAN is typically 20 to 30% too narrow, by our tests."], "structure": {"cell": {"a": 12.291, "c": 9.325}, "sites": [["Sr", "18f", 0.0362, 0.4666, 0.3128], ["Ca", "3a", 0, 0, 0], ["Hf", "3b", 0, 0, 0.5], ["B", "18f", 0.0597, 0.1961, 0.2376], ["O", "18f", 0.0068, 0.2641, 0.1906], ["O", "18f", 0.0345, 0.8669, 0.1538], ["O", "18f", 0.0437, 0.1587, 0.3825]], "relaxed_in": "r²SCAN", "before_relaxation": {"source": "a calculated one from the Materials Cloud three-dimensional crystals database, as copied in the data set Massive Atomic Diversity", "space_group": "R-3", "cell": {"a": 12.205, "c": 9.301}, "sites": [["Sr", "18f", 0.0362, 0.4664, 0.3128], ["Ca", "3a", 0, 0, 0], ["Hf", "3b", 0, 0, 0.5], ["B", "18f", 0.0596, 0.1961, 0.237], ["O", "18f", 0.0066, 0.2652, 0.1895], ["O", "18f", 0.0332, 0.8661, 0.1529], ["O", "18f", 0.0438, 0.159, 0.3827]]}}, "values": {"formation_energy_eV_per_atom": -3.14, "energy_above_hull_meV_per_atom": 0, "cohesive_energy_eV_per_atom": 6.5, "band_gap_eV": 5.31, "gap_is_direct": false, "least_direct_gap_eV": 5.36, "density_g_per_cm3": 4.48, "volume_Å3_per_atom": 12.71, "magnetic_order": "none", "formation_energy_with_spin_orbit_eV_per_atom": -3.139, "band_gap_with_spin_orbit_eV": 5.28, "least_direct_gap_with_spin_orbit_eV": 5.33, "dimensions_of_bonding": 3, "is_polar": false, "nearest_neighbours_Å": {"B–O": 1.36, "Hf–O": 2.06, "Ca–O": 2.37, "Sr–O": 2.48}, "neighbours": {"Sr": "9 O at 2.48 to 2.91 Å", "Ca": "6 O at 2.37 Å [CaO₆ octahedron]", "Hf": "6 O at 2.06 Å [HfO₆ octahedron, angles 86 to 94°]", "B": "3 O (1 at 1.36, 1 at 1.37 and 1 at 1.41 Å)", "O1": "1 B at 1.36 Å and 4 Sr at 2.52 to 2.91 Å", "O2": "1 B at 1.37 Å, 1 Ca at 2.37 Å and 2 Sr at 2.48 and 2.63 Å", "O3": "1 B at 1.41 Å, 1 Hf at 2.06 Å (B–O–Hf 138°) and 3 Sr (1 at 2.71, 1 at 2.87 and 1 at 2.91 Å)"}, "shortest_distances_of_other_pairs_Å": {"Sr–B": 2.95, "Sr–Hf": 3.5, "Sr–Sr": 3.79, "Sr–Ca": 3.99}, "lowest_mixture_of_other_formulas": [{"formula": "Sr3(BO3)2", "space_group": "R-3c", "share_of_atoms": 0.458, "formation_energy_eV_per_atom": -3.097, "structure_is_from": "the Materials Project"}, {"formula": "SrCaB2O5", "space_group": "Pbca", "share_of_atoms": 0.281, "formation_energy_eV_per_atom": -3.054, "structure_is_by_analogy": true}, {"formula": "SrHf(BO3)2", "space_group": "R-3", "share_of_atoms": 0.208, "formation_energy_eV_per_atom": -3.201, "structure_is_from": "OQMD"}, {"formula": "SrHfO3", "space_group": "Pnma", "share_of_atoms": 0.052, "formation_energy_eV_per_atom": -3.652, "structure_is_from": "the Materials Project"}], "energy_above_that_mixture_meV_per_atom": -4}, "notes_on_the_results": {"notes": ["Through its 9 O, Sr shares faces with 2 Sr and 1 Hf, edges with 5 Sr and 3 B, and corners with 4 Sr, 2 Ca and 3 B. Through its 6 O, Ca shares corners with 12 Sr and 6 B. Through its 6 O, Hf shares faces with 6 Sr, and corners with 6 B. Through its 3 O, B shares edges with 3 Sr, and corners with 3 Sr, 1 Ca and 1 Hf.", "The formation energy is relative to fcc Sr (ferromagnetic in r²SCAN, unlike the real metal; the moments lower that metal by about 8 meV per Sr atom), fcc Ca, hcp Hf, α-rhombohedral B and O₂ molecules.", "No moments survive from a start with parallel spins.", "The band gap is indirect, from a point near k = (0.67, −0.56, 0.17) to Γ. The least direct gap lies at Γ. Here k is in the reciprocal axes of the conventional cell."]}, "run_times": {"relaxation_and_ground_state": ["The learned potential PET-MAD, first guess at the structure, which DFT may not use (32 atoms): 11 s on 4 vCPUs (AMD EPYC).", "r²SCAN single point, 2 runs (32 atoms): 7 s (3×3×3 k-mesh, spin-polarised) and 8 s (100 k-points) on 16 vCPUs (AMD EPYC).", "r²SCAN single point (32 atoms, 3×3×3 k-mesh): 9 s on 4 vCPUs (AMD EPYC).", "r²SCAN relaxation (32 atoms, 3×3×3 k-mesh, 5 steps): 7 s on 16 vCPUs (AMD EPYC).", "r²SCAN single point with band energies, 2 runs (32 atoms, 3×3×3 k-mesh): 8 s (bands at 22 k-points) and 10 s (bands at 51 k-points) on 16 vCPUs (AMD EPYC).", "r²SCAN+SOC single point with band energies (32 atoms, 3×3×3 k-mesh, bands at 9 k-points): 21 s on 16 vCPUs (AMD EPYC).", "Together these used 18 vCPU-minutes."]}}